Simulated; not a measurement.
{"formula": "CsRbTiSe2S", "space_group": "C2/m", "property": "refractive index and optical absorption", "method": {"name": "r²SCAN+rVV10 by independent particles, moved to HSE06's gap, without excitons, local fields, phonons or spin–orbit coupling", "program": "dft", "known_error": "In our tests on 54 crystals with direct gaps over 1.2 eV, it missed the refractive index measured below the gap by 3% on average, while Abbe numbers were about a quarter too high, and absorption near the edge was often only half the measured."}, "notes": ["The onsets share the error of HSE06's gap. In our tests on 150 semiconductors to which it gave 1 to 4 eV, HSE06 missed the measured gap by 0.3 eV on average, and was up to about 1 eV too narrow in ionic ones.", "Coordinates of k are in the reciprocal axes of the conventional cell.", "The remaining notes are on the crystal's structure and ground state.", "The gap in r²SCAN+rVV10 is typically 20 to 30% too narrow, by our tests."], "values": {"refractive_index_at_long_wavelengths": 2.1, "electronic_permittivity": 4.4, "refractive_index_at_589_nm": 2.28, "refractive_index_at_589_nm_by_polarisation": {"along b": 2.16, "at 9° from a": 2.27, "nearly perpendicular to the ab plane": 2.4}, "birefringence_at_long_wavelengths": 0.209, "birefringence_at_589_nm": 0.244, "abbe_number": null, "onset_of_direct_absorption_at_1_per_μm_eV": 2.31, "onset_above_band_gap_eV": 0.07, "onset_of_direct_absorption_at_10_per_μm_eV": 3.16, "direct_absorption_at_589_nm_per_μm": 0, "efficiency_of_an_ideal_solar_cell_0.5_μm_thick_by_direct_absorption_percent": 15.1}, "structure": {"cell": {"a": 13.84, "b": 7.2, "c": 10.095, "beta": 124.66}, "sites": [["Cs", "4i", 0.1979, 0, 0.8274], ["Rb", "4i", 0.4216, 0, 0.6366], ["Ti", "4i", 0.1213, 0, 0.1851], ["Se", "4g", 0, 0.2531, 0], ["Se", "4i", 0.1203, 0, 0.4148], ["S", "4i", 0.2996, 0, 0.24]], "relaxed_in": "r²SCAN+rVV10", "starting_structure": "a calculated one from the Open Quantum Materials Database"}, "ground_state": {"method": "r²SCAN+rVV10", "program": "dft", "energy_above_hull_meV_per_atom": 32, "magnetic_order": "none"}, "notes_on_the_results": {"notes": ["Every transition is moved up by 0.71 eV, which makes the least direct gap 2.27 eV, as in HSE06. The band gap in HSE06 is 2.24 eV, and without phonons nothing is absorbed between the two.", "The transition across r²SCAN+rVV10's least direct gap, at a point near k = (0.85, 0, −0.31), is weak: its Kane energy 2|p|²/m is 0.03 eV, as a mean over polarisations. The first transition at that point whose mean Kane energy is 1 eV or more lies 1.72 eV higher.", "Some polarisation reaches 1 per μm at 2.28 eV, and at 3.26 eV all of them do, a spread of 0.98 eV. The first polarisation lies perpendicular to the ab plane and the last at 12° from a, 77° apart.", "Up to 9 eV, the mean ε₂, smoothed by 0.1 eV, has 5 peaks, of which the lowest in energy and the most prominent are 0.70 at 2.7 eV, 2.8 at 3.4 eV, 7.5 at 4.1 eV and 4.4 at 5.0 eV.", "The mean index rises by 0.1837 from 656 to 486 nm, for an Abbe number of 7.0, which doesn't count, since the crystal absorbs at or near those wavelengths.", "Sunlight (AM1.5G) offers 10.0 mA/cm² above the band gap of 2.24 eV, of which a film 500 nm thick on a mirror, with no reflection at its front, absorbs 8.5. With only the radiative loss of a perfect absorber with that gap, a film's efficiency would be 15.1%."]}, "run_times": {"this_property": ["HSE06 single point with band energies (12 atoms, 30 k-points, bands at 6 k-points): 38 s on 16 vCPUs (Intel Xeon).", "r²SCAN+rVV10 single point with independent-particle optics (12 atoms, 45 k-points, 149 bands, k·p interpolation between the k-points): 4.7 min on 4 vCPUs (Intel Xeon).", "r²SCAN+rVV10 single point with independent-particle optics (12 atoms, 45 k-points, 1 k-point for the optics, 35 empty bands): 2.0 min on 4 vCPUs (Intel Xeon).", "Together these used 37 vCPU-minutes."]}}